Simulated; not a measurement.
{"property": "hyperfine couplings of a paramagnetic defect, as ESR and ENDOR would see them", "host": "monoclinic HfO₂", "formula": "HfO2", "defect": "Sn on a site of Hf next to Y on a site of Hf", "symbol": "Sn_Hf–Y_Hf", "charge": 1, "spin_S": "1", "method": "Every coupling is calculated by DFT, and not measured, in the plane-wave PAW program VASP 6.6.1 (a patched build), with the tensors as in Szász, Hornos, Marsman and Gali (Phys. Rev. B 88, 075202). Each is under its method's name: the screened hybrid HSE06; DD-PBE0, an unscreened hybrid with a share of 1/ε∞ = 0.22 of exact exchange (with ε∞ from r²SCAN in our DFT code); the meta-GGA r²SCAN; or the GGA PBEsol. With less exact exchange a trapped carrier tends to spread further. The cell has 144 sites, on r²SCAN's lattice from our DFT code, with the Γ point alone, a cutoff of 400 eV and the PAW files Hf_sv, O, Sn_d_GW and Y_sv. The starting structure and the spin came from an earlier search over sites, shapes and spins, in r²SCAN and HSE06 in our DFT code. HSE06 relaxed it at that spin, aiming at forces under 0.05 eV/Å. Each method was then made self-consistent at that one structure and spin, from HSE06's orbitals. The contact term includes VASP's perturbative term for the core's polarisation at O, which VASP finds with a GGA's potential in every method. It leaves out the frozen core's polarisation at Hf, Sn and Y. No quadrupole coupling is given for Hf, as the field gradient there depends too much on the PAW file or on spin–orbit coupling. No zero-field splitting is given, since this method can't give one for spins on heavier atoms or on separate anions. The calculation is scalar-relativistic, with no spin–orbit coupling, and so has no g shift and no orbital term. It has no vibrations either. Nuclear spins, moments and abundances are from EasySpin's table, after Stone (IAEA INDC(NDS)-0658 and 0650).", "lab_check": "For nuclei other than transition-metal guests' own, the method passed its check against 73 measured couplings of 45 centres: HSE06's median error in a coupling's size was 7%, with 65 within 30%. DD-PBE0's was 7%, r²SCAN's 10% and PBEsol's 19%. HSE06's median error in 16 measured quadrupole couplings' sizes was 8%, and 58 of 71 centres had the point group of their source's model. Signs weren't checked, and many of the measured values were read from abstracts or from others' tables. Another 8 measured centres have no finished calculation.", "known_error": "In tests in HSE06 on a few centres, the largest coupling of the atom with the most spin changed by up to 7% in a cell twice as large (5 centres, in SiC, AlN, Si₃N₄ and HfO₂), by up to 3% with a higher cutoff and finer grids (9 centres), and by under 1% when relaxed further (10). In the first two of those tests, weaker couplings changed by up to 11% and 6%. All of those were at the Γ point. For five more centres in smaller cells of InGaZnO₄, In₂O₃ and ZnO, three of them at a mean-value point, the higher cutoff and finer grids changed none by over 4%. In narrower gaps the spin reaches further, and the errors are larger: for Se⁺ in Si, in PBEsol, 512 sites on a mesh changed the nearest Si's coupling by about 20%, and a weaker one by over a factor of two. Each PAW file was tested on a few small radicals or free ions, against all-electron X2C in PySCF in the same functional, with the coupling's operator by our own code. Each isotope below has VASP's error in a for the worst test with s-like spin, and for the worst with pure p or d spin, whose a comes from polarisation alone, where there was such a test. Those errors are percentages of the all-electron HSE06 value, and a positive one lies on the side away from zero. With p or d spin, much of r²SCAN's and PBEsol's difference from HSE06 in a is this error in the core's treatment, so b and the atoms' spins compare the functionals more fairly. The field gradients weren't tested in that way. Quadrupole couplings of B, Zn, Ga, Ge and In may be somewhat off. Searching 61 defects again, with three times the random moves, found a lower state at 7 of their 183 stable charges (4%).", "definitions": "Couplings are for H = S·A·I, with the state's whole spin S, and include the sign of the isotope's magnetic moment. The isotropic part a is the contact term. The axial part b is half of the dipolar principal value of largest size, so an axial tensor has a + 2b along its axis and a − b across it. At g = 2, 28.0 MHz splits a line by 1 mT. Vzz is the electric field gradient's principal value of largest size, and η is |Vxx − Vyy|/|Vzz|. In the methods other than HSE06, b and Vzz are from the principal values whose axes lie nearest to HSE06's. An atom's spin is the net spin, in electrons, of all the space that is nearer to it than to any other atom, so a vacancy's is shared among its neighbours. The parts by angular momentum are those within its PAW sphere, which misses much of a diffuse orbital and can take in some of a neighbour's. Places are in Å from the defect's middle. They and the axes are in the Cartesian frame of the primitive cell below. A small v is a vacancy.", "structure_in_HSE06": {"in_words": "One Y lies on a 7-fold site of Hf, with 7 O at 2.20 to 2.38 Å. One Sn lies on a 7-fold site of Hf, with 6 O at 2.00 to 2.13 Å. Those two atoms are 3.93 Å apart.", "atoms_as_element_x_y_z_spin": ["Y 1.43 1.31 -0.31 0.00", "Sn -1.43 -1.31 0.31 -0.01", "O 0.34 -2.23 0.44 0.00", "O -0.67 0.27 -0.68 0.35", "O -0.66 -0.48 2.04 0.00", "O -2.14 -2.50 -1.24 0.00", "O -2.54 -2.72 1.36 0.00", "O -3.00 -0.07 1.07 0.00", "O 2.17 -0.13 1.19 0.00", "O 0.61 2.16 -2.19 0.03", "O 2.58 -0.19 -1.53 0.00", "O 0.11 2.93 0.51 0.79", "O 3.04 2.57 -1.32 0.01", "O 2.55 2.52 1.37 0.00", "O -2.68 0.07 -1.66 0.61"]}, "spin_on_all_atoms_by_element": {"HSE06": {"Hf": -0.06, "O": 2.06, "Sn": -0.01, "Y": 0.01}, "DD-PBE0": {"Hf": -0.06, "O": 2.06, "Sn": -0.01, "Y": 0.01}, "r²SCAN": {"Hf": -0.07, "O": 2.07, "Sn": -0.01, "Y": 0.0}, "PBEsol": {"Hf": -0.06, "O": 2.06, "Sn": 0.0, "Y": 0.01}}, "isotopes": {"¹¹⁹Sn": {"I": "1/2", "γ/2π_MHz/T": -15.966, "natural_abundance_percent": 8.59, "tests_on_radicals": {"with s-like spin": {"all_electron_a_in_HSE06_MHz": -4108, "VASP's_error_percent": {"HSE06": -2, "r²SCAN": -3, "PBEsol": 4}}, "with pure p spin": {"all_electron_a_in_HSE06_MHz": -1134, "VASP's_error_percent": {"HSE06": -9, "r²SCAN": -22, "PBEsol": 8}}, "VASP's_error_in_b_in_HSE06_percent": 0}}, "⁸⁹Y": {"I": "1/2", "γ/2π_MHz/T": -2.095, "natural_abundance_percent": 100.0, "tests_on_radicals": {"with pure d spin": "none", "with s-like spin": {"all_electron_a_in_HSE06_MHz": -782, "VASP's_error_percent": {"HSE06": 3, "r²SCAN": 4, "PBEsol": 3}}, "VASP's_error_in_b_in_HSE06_percent": 8}}, "¹⁷O": {"I": "5/2", "γ/2π_MHz/T": -5.774, "Q_barn": -0.0256, "natural_abundance_percent": 0.038, "tests_on_radicals": {"with s-like spin": {"all_electron_a_in_HSE06_MHz": -275, "VASP's_error_percent": {"HSE06": 3, "r²SCAN": 15, "PBEsol": 6}}, "with pure p spin": {"all_electron_a_in_HSE06_MHz": -58.8, "VASP's_error_percent": {"HSE06": 5, "r²SCAN": 69, "PBEsol": 19}}, "VASP's_error_in_b_in_HSE06_percent": 2}}, "¹⁷⁷Hf": {"I": "7/2", "γ/2π_MHz/T": 1.728, "Q_barn": 3.37, "natural_abundance_percent": 18.6, "tests_on_radicals": {"with pure d spin": "none", "with s-like spin": {"all_electron_a_in_HSE06_MHz": 511, "VASP's_error_percent": {"HSE06": 10, "r²SCAN": 10, "PBEsol": 12}}, "VASP's_error_in_b_in_HSE06_percent": -7}}}, "about_the_shells": "No symmetry was imposed on the runs. The approximate point group has those of the crystal's operations that keep the nearby atoms within 0.07 Å (0.2 Å in a flexible network, if its bonds match), and the main spins and their couplings within 15%, in HSE06 or on a mesh if one was run. Spins and tensors are averaged over it, since the supercell and its k-point often have less symmetry than the defect. Where they split like nuclei by more than that, the group found is too low. A shell is the nuclei of one element that lie about as far from the defect's middle and whose principal values match within about 5% of the largest, by symmetry or by chance. Its values are their mean, and its place, neighbours and axis are those of one of them. Only the defect's own atoms, those with the most spin and the most strongly coupled are given, and none that lies nearly as close to the defect's image in the next cell. The values are for one frozen structure, whose spin can be gathered on fewer atoms than ESR finds. A real centre that hops or tunnels between like distortions shows their average, and one on another of the host's sites may differ.", "approximate_point_group": "C1", "shells": [{"nucleus": "¹¹⁹Sn", "count": 1, "role": "the defect's own", "place_Å": "-1.43 -1.31 0.31", "from_the_nearest_atom_with_the_most_spin_Å": 4.52, "neighbours": "6 O at 2.00 to 2.13 Å", "spin_on_each_atom": {"HSE06": -0.007, "DD-PBE0": -0.006, "r²SCAN": -0.006, "PBEsol": -0.004}, "spin_in_its_sphere_in_HSE06": {"s": -0.003, "p": -0.005, "d": -0.002}, "isotropic_a_MHz": {"HSE06": 51.3, "DD-PBE0": 49.2, "r²SCAN": 47.4, "PBEsol": 46.7}, "axial_b_MHz": {"HSE06": 3.02, "DD-PBE0": 2.82, "r²SCAN": 2.32, "PBEsol": 1.48}, "principal_values_in_HSE06_MHz": [57.3, 48.9, 47.7], "axis_of_b_in_HSE06": "0.10 -0.63 0.77"}, {"nucleus": "⁸⁹Y", "count": 1, "role": "the defect's own", "place_Å": "1.43 1.31 -0.31", "from_the_nearest_atom_with_the_most_spin_Å": 2.25, "neighbours": "7 O at 2.20 to 2.38 Å", "spin_on_each_atom": {"HSE06": 0.005, "DD-PBE0": 0.005, "r²SCAN": 0.003, "PBEsol": 0.006}, "spin_in_its_sphere_in_HSE06": {"p": 0.008, "f": 0.002}, "isotropic_a_MHz": {"HSE06": -2.91, "DD-PBE0": -3.05, "r²SCAN": -3.31, "PBEsol": -2.36}, "axial_b_MHz": {"HSE06": -1.34, "DD-PBE0": -1.36, "r²SCAN": -1.54, "PBEsol": -1.55}, "principal_values_in_HSE06_MHz": [-5.59, -1.79, -1.36], "axis_of_b_in_HSE06": "0.82 0.56 0.11"}, {"nucleus": "¹⁷O", "count": 1, "role": "the one with the most spin in HSE06", "place_Å": "0.11 2.93 0.51", "neighbours": "2 Hf at 2.11 to 2.20 Å and 1 Y at 2.25 Å", "spin_on_each_atom": {"HSE06": 0.789, "DD-PBE0": 0.768, "r²SCAN": 0.631, "PBEsol": 0.453}, "spin_in_its_sphere_in_HSE06": {"s": 0.011, "p": 0.633}, "isotropic_a_MHz": {"HSE06": -21.5, "DD-PBE0": -20.1, "r²SCAN": -36.8, "PBEsol": -7.96}, "core's_part_of_a_in_HSE06_MHz": 49.9, "axial_b_MHz": {"HSE06": -58.9, "DD-PBE0": -57.5, "r²SCAN": -47.8, "PBEsol": -32.9}, "principal_values_in_HSE06_MHz": [-139, 37.8, 37.1], "axis_of_b_in_HSE06": "-0.48 -0.57 0.66", "quadrupole_coupling_eQVzz/h_MHz": {"HSE06": -14.1, "DD-PBE0": -13.8, "r²SCAN": -11.1, "PBEsol": -7.19}, "η_in_HSE06": 0.09}, {"nucleus": "¹⁷O", "count": 1, "place_Å": "-2.68 0.07 -1.66", "from_the_nearest_atom_with_the_most_spin_Å": 4.55, "neighbours": "3 Hf at 2.15 to 2.20 Å and 1 O at 2.25 Å", "spin_on_each_atom": {"HSE06": 0.606, "DD-PBE0": 0.595, "r²SCAN": 0.548, "PBEsol": 0.468}, "spin_in_its_sphere_in_HSE06": {"s": 0.011, "p": 0.514}, "isotropic_a_MHz": {"HSE06": -28.0, "DD-PBE0": -26.2, "r²SCAN": -41.8, "PBEsol": -16.1}, "core's_part_of_a_in_HSE06_MHz": 41.5, "axial_b_MHz": {"HSE06": -48.4, "DD-PBE0": -47.6, "r²SCAN": -44.0, "PBEsol": -36.4}, "principal_values_in_HSE06_MHz": [-125, 20.6, 20.2], "axis_of_b_in_HSE06": "0.78 -0.21 0.59", "quadrupole_coupling_eQVzz/h_MHz": {"HSE06": -9.99, "DD-PBE0": -9.79, "r²SCAN": -8.68, "PBEsol": -6.84}, "η_in_HSE06": 0.1}, {"nucleus": "¹⁷O", "count": 1, "place_Å": "-0.67 0.27 -0.68", "from_the_nearest_atom_with_the_most_spin_Å": 3.02, "neighbours": "1 Sn at 2.01 Å, 1 Hf at 2.10 Å, 1 O at 2.25 Å and 1 Y at 2.38 Å", "spin_on_each_atom": {"HSE06": 0.347, "DD-PBE0": 0.349, "r²SCAN": 0.349, "PBEsol": 0.344}, "spin_in_its_sphere_in_HSE06": {"s": 0.008, "p": 0.299}, "isotropic_a_MHz": {"HSE06": -20.8, "DD-PBE0": -19.5, "r²SCAN": -27.7, "PBEsol": -12.9}, "core's_part_of_a_in_HSE06_MHz": 24.4, "axial_b_MHz": {"HSE06": -27.6, "DD-PBE0": -27.7, "r²SCAN": -26.8, "PBEsol": -24.3}, "principal_values_in_HSE06_MHz": [-76.0, 7.7, 6.0], "axis_of_b_in_HSE06": "0.93 0.08 0.36", "quadrupole_coupling_eQVzz/h_MHz": {"HSE06": 6.18, "DD-PBE0": 6.15, "r²SCAN": 5.74, "PBEsol": 5.48}, "η_in_HSE06": 0.74}, {"nucleus": "¹⁷O", "count": 1, "place_Å": "-0.16 2.12 2.95", "from_the_nearest_atom_with_the_most_spin_Å": 2.59, "neighbours": "3 Hf at 2.05 to 2.21 Å", "spin_on_each_atom": {"HSE06": 0.098, "DD-PBE0": 0.104, "r²SCAN": 0.119, "PBEsol": 0.115}, "spin_in_its_sphere_in_HSE06": {"s": 0.003, "p": 0.089}, "isotropic_a_MHz": {"HSE06": -8.81, "DD-PBE0": -8.41, "r²SCAN": -10.8, "PBEsol": -4.89}, "core's_part_of_a_in_HSE06_MHz": 7.16, "axial_b_MHz": {"HSE06": -8.44, "DD-PBE0": -8.88, "r²SCAN": -9.76, "PBEsol": -8.65}, "principal_values_in_HSE06_MHz": [-25.7, -0.53, -0.23], "axis_of_b_in_HSE06": "-0.14 0.04 0.99", "quadrupole_coupling_eQVzz/h_MHz": {"HSE06": -2.31, "DD-PBE0": -2.39, "r²SCAN": -2.42, "PBEsol": -2.02}, "η_in_HSE06": 0.68}, {"nucleus": "¹⁷O", "count": 1, "place_Å": "-0.24 5.44 -0.60", "from_the_nearest_atom_with_the_most_spin_Å": 2.76, "neighbours": "3 Hf at 2.03 to 2.16 Å", "spin_on_each_atom": {"HSE06": 0.055, "DD-PBE0": 0.059, "r²SCAN": 0.076, "PBEsol": 0.078}, "spin_in_its_sphere_in_HSE06": {"s": 0.002, "p": 0.05}, "isotropic_a_MHz": {"HSE06": -4.34, "DD-PBE0": -4.15, "r²SCAN": -6.02, "PBEsol": -2.35}, "core's_part_of_a_in_HSE06_MHz": 4.09, "axial_b_MHz": {"HSE06": -4.88, "DD-PBE0": -5.2, "r²SCAN": -6.34, "PBEsol": -6.14}, "principal_values_in_HSE06_MHz": [-14.1, 0.62, 0.45], "axis_of_b_in_HSE06": "-0.42 0.91 -0.01", "quadrupole_coupling_eQVzz/h_MHz": {"HSE06": -1.27, "DD-PBE0": -1.3, "r²SCAN": -1.4, "PBEsol": -1.24}, "η_in_HSE06": 0.55}, {"nucleus": "¹⁷⁷Hf", "count": 1, "place_Å": "-1.02 1.05 -2.59", "from_the_nearest_atom_with_the_most_spin_Å": 3.8, "neighbours": "7 O at 2.01 to 2.34 Å", "spin_on_each_atom": {"HSE06": -0.016, "DD-PBE0": -0.016, "r²SCAN": -0.015, "PBEsol": -0.012}, "spin_in_its_sphere_in_HSE06": {"s": -0.001, "p": -0.001, "d": -0.016}, "isotropic_a_MHz": {"HSE06": -12.9, "DD-PBE0": -12.4, "r²SCAN": -11.4, "PBEsol": -8.84}, "axial_b_MHz": {"HSE06": 0.52, "DD-PBE0": 0.52, "r²SCAN": 0.56, "PBEsol": 0.68}, "principal_values_in_HSE06_MHz": [-13.7, -13.2, -11.9], "axis_of_b_in_HSE06": "0.29 0.58 0.76"}], "agreement_between_methods": {"about": "Each is against HSE06. The overlap is 1 − Σ|s − s′|/Σ(|s| + |s′|) over all atoms, and is 1 where their spins are the same. The counts and the mean are over the shells above that have a principal value of 5 MHz or more in HSE06, and the mean is of the changes' sizes, in the principal value whose axis lies nearest to that of HSE06's largest. DD-PBE0 has nearly HSE06's share of exact exchange in this host, so their agreement is little test.", "DD-PBE0": {"overlap_of_the_atoms'_spins": 0.99, "shells_with_the_same_sign_of_a": "8 of 8", "same_strongest_shell": true, "mean_change_in_the_largest_principal_value_percent": 3}, "r²SCAN": {"overlap_of_the_atoms'_spins": 0.89, "shells_with_the_same_sign_of_a": "8 of 8", "same_strongest_shell": true, "mean_change_in_the_largest_principal_value_percent": 13}, "PBEsol": {"overlap_of_the_atoms'_spins": 0.77, "shells_with_the_same_sign_of_a": "8 of 8", "same_strongest_shell": false, "mean_change_in_the_largest_principal_value_percent": 20}}, "host_crystal": {"space_group": "P2_1/c", "primitive_cell_Å": ["5.1136 0.0000 -0.0068", "0.0000 5.1816 0.0000", "-0.8647 0.0000 5.2237"], "supercell_matrix": [[-1, 2, -1], [1, 2, 1], [2, -1, -1]], "nearest_image_Å": 12.4}, "run_times": ["a rough start in PBEsol or PBEsol+U, an HSE06 relaxation, and the couplings in HSE06 and then in the three other methods, in VASP (144 atoms): 7,604 s on 16 vCPUs (AMD EPYC)."]}